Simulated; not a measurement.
{"formula": "CoSe", "space_group": "P6_3/mmc", "property": "optical response and colour of a metal", "method": {"name": "r²SCAN", "program": "dft", "known_error": "In our tests on 21 metals, its reflectance near 633 nm missed the measured one by 4 percentage points in the median, but by 19 to 28 in copper, TiN and AuAl₂, and in an earlier test by 38 in VN."}, "notes": ["The spectrum is that of independent particles, without local fields or spin–orbit coupling. The free electrons' damping isn't calculated, but taken as 0.1 eV. The transitions between bands are smeared by 0.1 eV, and their lifetimes, which would smooth peaks and dips, are left out.", "A reflectance is a flat surface's at normal incidence, and the colour is that of its mirror reflection in daylight. They and ε are means over polarisations. The film is free-standing and has that mean ε, and the sunlight is AM1.5G. The sphere is far smaller than the wavelength, and a value for a range is a mean over photon energy.", "These are the figures of the magnetic order that is given, and can change much with that order. The plasma energy and colour can be far off if the moments are false.", "The lowest plasmon is taken as the first energy at which ε₁ rises through zero with an ε₂ under 2, or under 5 if that zero is sharp. The strongest peak of energy loss can lie far higher. Over 8 eV ε₁ often grazes zero, so the plasmon can be many eV wide, and another zero could have counted. Its energy hasn't been tested against measurement.", "The remaining notes are on the crystal's structure and ground state.", "A real form can lie above another if it is made at high pressure or temperature. DFT can also misrank two forms, as r²SCAN puts rutile above anatase, and hcp Co above bcc.", "A non-collinear magnetic order, of which none was calculated, may be lower.", "Without a U, r²SCAN can turn an insulating sulfide or selenide with moments into a metal, as r²SCAN did GaV₄S₈ in our tests, though most such metals had no gap in HSE06 either.", "r²SCAN can give a metal moments that are too large, or that the real one lacks, and can choose the wrong order."], "structure": {"cell": {"a": 3.737, "c": 5.175}, "sites": [["Co", "2a", 0, 0, 0], ["Se", "2c", "1/3", "2/3", 0.25]], "relaxed_in": "r²SCAN", "starting_structure": "a calculated one from the Materials Project"}, "values": {"unscreened_plasma_energy_of_free_electrons_eV": 5.35, "least_unscreened_plasma_energy_over_polarisations_eV": 4.69, "polarisation_of_plasmon_and_onset": "along c", "lowest_plasmon_eV": 21.59, "interband_onset_eV": null, "reflectance_percent": {"450 nm": 41, "550 nm": 54, "633 nm": 56, "650 nm": 56}, "permittivity_at_633_nm": {"ε1": -4.8, "ε2": 15}, "interband_ε2": {"0.5 eV": 26, "0.75 eV": 22, "1 eV": 13, "1.25 eV": 14, "1.5 eV": 14, "2 eV": 14, "3 eV": 5.0, "5 eV": 5.8}, "plasmonic_quality_−ε1/ε2_at_633_nm": 0.32, "colour_CIELAB": {"L*": 79, "a*": -3, "b*": 11, "C*": 12}, "sunlight_absorbed_by_an_opaque_piece_percent": 42, "daylight_through_a_10_nm_film_percent": 36, "width_of_hyperbolic_range_eV": 0.0, "absorption_of_a_small_sphere_in_water_um2_per_um3": {"400 to 700 nm": 31, "700 to 1350 nm": 8.2}, "mean_interband_ε2_from_800_to_2500_nm": 17}, "ground_state": {"method": "r²SCAN", "program": "dft", "energy_above_hull_meV_per_atom": 85, "magnetic_order": "ferromagnetic"}, "notes_on_the_results": {"notes": ["The free electrons' plasma energy is 5.35 eV (4.7 across c and 6.5 along c). The plasmon is given for light polarised along c, where the crystal conducts best. That polarisation's ε₁ first rises through zero at 3.29 eV, but with an ε₂ of 3.1 that is too damped to count as a plasmon. With such a loss a zero counts only if its width is under a fifth of its energy, and this one's width is 0.94 eV. The lowest zero that is sharp, or has little loss, is the plasmon at 21.59 eV. By axis, the lowest plasmons are: 7.38 eV (a zero at 1.59 eV is too damped) across c and none under 8 eV (a zero at 3.29 eV is too damped) along c.", "Up to 8 eV, the mean ε₂ of the transitions between bands has local peaks of 17 at 1.8 eV and 12 at 5.7 eV. For light polarised along c, the ε₂ of the transitions between bands is already over 1 at 0.3 eV, the lowest energy that is looked at, so no onset is given. A clear window, in which it stays under 1 just above the plasmon, is looked for only where the plasmon lies under 5 eV.", "At 633 nm, by axis, ε is −6.7 + 17i across c and −1.1 + 12i along c. Depending on the polarisation, it reflects 60% across c and 48% along c, a contrast of 12 points.", "Between 0.5 and 5 eV, a small sphere of it in water absorbs with its most prominent peak at 3.00 eV, where its cross-section for each volume is 52 μm² per μm³ and ε is −1.9 + 4.2i for the polarisation that absorbs most. The sphere's plasmon needs ε₁ near −3.5 and a small ε₂.", "From 6.51 eV to 7.38 eV, ε₁ is negative for one polarisation and positive for another, and that is the widest of several such stretches. But to count as hyperbolic it has to be larger in size than ε₂ in both, and no such range is 0.05 eV wide. Within that stretch it comes nearest at 7.16 eV, where ε is −0.98 + 5.5i across c and 1.4 + 4.2i along c.", "The remaining notes are on the crystal's structure and ground state.", "The crystal lies 85 meV per atom above another structure of this formula, one built by analogy with a form of MnSe, in space group F-43m."]}, "run_times": {"this_property": ["r²SCAN single point with independent-particle optics (4 atoms, 5,200 k-points, 30 empty bands, spin-polarised): 29 min on 4 vCPUs (AMD EPYC)."]}}